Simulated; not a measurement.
{"series": "A free film of monoclinic (P2₁/c) ZrO2 with (011) faces, 8 layers of cations thick, at its crystal's own lattice, with n × (HF taken up) on each face of the cell", "what_changes": "the number n", "about": "These values are gathered from the members' own records, and the series may have further members that aren't given here. A pair of members is compared in the methods that have both. The methods disagree on it if two put it in opposite orders, each by more than any stated margin, and it's otherwise too close to tell if one is within that margin. Signs are counted likewise. A percentage is null where the mean size is within the margin. Agreement between methods doesn't show that they're right.", "quantities": [{"quantity": "the mean surface energy of its two faces, against free HF at 0 K, in J/m²", "methods_and_checks": ["Single points, in VASP unless another code is named, on r²SCAN+rVV10 structures that the learned potential PET-MAD searched, at 0 K with static nuclei. One-shot HSE06 is HSE06's energy and levels on r²SCAN+rVV10's orbitals, without self-consistency. It hasn't been checked against measurements. A search with twice the effort, from another seed, found a lower form, by over 0.02 J/m², in 3 of 34 films with an ending or moved ions that keep their phase. The largest gain was 0.09 J/m², or 8% of their mean surface energy. The records give the forms so found, but a film with no such start may have missed as much."], "members": [{"member": "n = 1", "r²SCAN+rVV10": 0.603, "r²SCAN": 0.419, "PBEsol": 0.397, "LDA": 0.486, "one-shot HSE06": 0.343}, {"member": "n = 3", "r²SCAN+rVV10": -0.868, "r²SCAN": -0.963, "PBEsol": -0.866, "LDA": -1.046, "one-shot HSE06": -0.87}], "agreement": {"margin": 0.02, "all methods": {"on_each_member's_sign": {"agree": 2, "disagree": 0}, "on_each_pair's_order": {"agree": 1, "disagree": 0}}, "r²SCAN against r²SCAN+rVV10": {"on_each_member's_sign": {"agree": 2, "disagree": 0}, "on_each_pair's_order": {"agree": 1, "disagree": 0}, "mean_difference": -0.139, "mean_absolute_difference_as_percent_of_the_mean_size": 19.0, "mean_absolute_difference_in_changes_between_members_as_percent_of_their_mean_size": 6.1}, "PBEsol against r²SCAN+rVV10": {"on_each_member's_sign": {"agree": 2, "disagree": 0}, "on_each_pair's_order": {"agree": 1, "disagree": 0}, "mean_difference": -0.102, "mean_absolute_difference_as_percent_of_the_mean_size": 14.1, "mean_absolute_difference_in_changes_between_members_as_percent_of_their_mean_size": 14.1}, "LDA against r²SCAN+rVV10": {"on_each_member's_sign": {"agree": 2, "disagree": 0}, "on_each_pair's_order": {"agree": 1, "disagree": 0}, "mean_difference": -0.148, "mean_absolute_difference_as_percent_of_the_mean_size": 20.1, "mean_absolute_difference_in_changes_between_members_as_percent_of_their_mean_size": 4.1}, "one-shot HSE06 against r²SCAN+rVV10": {"on_each_member's_sign": {"agree": 2, "disagree": 0}, "on_each_pair's_order": {"agree": 1, "disagree": 0}, "mean_difference": -0.131, "mean_absolute_difference_as_percent_of_the_mean_size": 17.8, "mean_absolute_difference_in_changes_between_members_as_percent_of_their_mean_size": 17.5}}}, {"quantity": "the film's energy over the compound's usual crystal, against free HF at 0 K, in meV per cation", "methods_and_checks": ["Single points, in VASP unless another code is named, on r²SCAN+rVV10 structures that the learned potential PET-MAD searched, at 0 K with static nuclei. One-shot HSE06 is HSE06's energy and levels on r²SCAN+rVV10's orbitals, without self-consistency. It hasn't been checked against measurements. A search with twice the effort, from another seed, found a lower form, by over 0.02 J/m², in 3 of 34 films with an ending or moved ions that keep their phase. The largest gain was 0.09 J/m², or 8% of their mean surface energy. The records give the forms so found, but a film with no such start may have missed as much."], "members": [{"member": "n = 1", "r²SCAN+rVV10": 178.4, "r²SCAN": 123.9, "PBEsol": 117.5, "LDA": 143.9, "one-shot HSE06": 101.6}, {"member": "n = 3", "r²SCAN+rVV10": -256.9, "r²SCAN": -285.0, "PBEsol": -256.2, "LDA": -309.4, "one-shot HSE06": -257.4}], "agreement": {"margin": 3.0, "all methods": {"on_each_member's_sign": {"agree": 2, "disagree": 0}, "on_each_pair's_order": {"agree": 1, "disagree": 0}}, "r²SCAN against r²SCAN+rVV10": {"on_each_member's_sign": {"agree": 2, "disagree": 0}, "on_each_pair's_order": {"agree": 1, "disagree": 0}, "mean_difference": -41.3, "mean_absolute_difference_as_percent_of_the_mean_size": 19.0, "mean_absolute_difference_in_changes_between_members_as_percent_of_their_mean_size": 6.1}, "PBEsol against r²SCAN+rVV10": {"on_each_member's_sign": {"agree": 2, "disagree": 0}, "on_each_pair's_order": {"agree": 1, "disagree": 0}, "mean_difference": -30.1, "mean_absolute_difference_as_percent_of_the_mean_size": 14.2, "mean_absolute_difference_in_changes_between_members_as_percent_of_their_mean_size": 14.2}, "LDA against r²SCAN+rVV10": {"on_each_member's_sign": {"agree": 2, "disagree": 0}, "on_each_pair's_order": {"agree": 1, "disagree": 0}, "mean_difference": -43.5, "mean_absolute_difference_as_percent_of_the_mean_size": 20.0, "mean_absolute_difference_in_changes_between_members_as_percent_of_their_mean_size": 4.1}, "one-shot HSE06 against r²SCAN+rVV10": {"on_each_member's_sign": {"agree": 2, "disagree": 0}, "on_each_pair's_order": {"agree": 1, "disagree": 0}, "mean_difference": -38.7, "mean_absolute_difference_as_percent_of_the_mean_size": 17.8, "mean_absolute_difference_in_changes_between_members_as_percent_of_their_mean_size": 17.5}}}, {"quantity": "the film's gap, in eV", "methods_and_checks": ["Single points, in VASP unless another code is named, on r²SCAN+rVV10 structures that the learned potential PET-MAD searched, at 0 K with static nuclei. One-shot HSE06 is HSE06's energy and levels on r²SCAN+rVV10's orbitals, without self-consistency. The crystals' ionisation energies in HSE06, one-shot or self-consistent, against 9 from photoemission on oxides and GaN: 7% off on average (our mark is 10%), and 3 are too large in size; the changes between them are 71% off (mark 50%), and 24 of 27 go the right way. This missed our marks. A search with twice the effort, from another seed, found a lower form, by over 0.02 J/m², in 3 of 34 films with an ending or moved ions that keep their phase. The largest gain was 0.09 J/m², or 8% of their mean surface energy. The records give the forms so found, but a film with no such start may have missed as much. With hydrogen on the faces, the levels depend on which of several nearly tied arrangements is lowest. In 33 of our first 94 watered films with several forms, those within 0.1 eV of each other differed by over 0.5 eV in the vacuum's step, and by up to 1.9 eV, or 30% of an ionisation energy. One-shot gaps are wider than self-consistent ones by 10% in TiO2, 32% in CeO2, and within 5% of them in our other compounds that had both."], "members": [{"member": "n = 1", "r²SCAN+rVV10": 4.28, "one-shot HSE06": 5.47}, {"member": "n = 3", "r²SCAN+rVV10": 4.44, "one-shot HSE06": 5.63}], "agreement": {"margin": 0.05, "one-shot HSE06 against r²SCAN+rVV10": {"on_each_member's_sign": {"agree": 2, "disagree": 0}, "on_each_pair's_order": {"agree": 1, "disagree": 0}, "mean_difference": 1.19, "mean_absolute_difference_as_percent_of_the_mean_size": 27.3, "mean_absolute_difference_in_changes_between_members_as_percent_of_their_mean_size": 0.0}}}, {"quantity": "the crystal's ionisation energy through the film's faces, as their mean, in eV", "methods_and_checks": ["Single points, in VASP unless another code is named, on r²SCAN+rVV10 structures that the learned potential PET-MAD searched, at 0 K with static nuclei. One-shot HSE06 is HSE06's energy and levels on r²SCAN+rVV10's orbitals, without self-consistency. The crystals' ionisation energies in HSE06, one-shot or self-consistent, against 9 from photoemission on oxides and GaN: 7% off on average (our mark is 10%), and 3 are too large in size; the changes between them are 71% off (mark 50%), and 24 of 27 go the right way. This missed our marks. A search with twice the effort, from another seed, found a lower form, by over 0.02 J/m², in 3 of 34 films with an ending or moved ions that keep their phase. The largest gain was 0.09 J/m², or 8% of their mean surface energy. The records give the forms so found, but a film with no such start may have missed as much. With hydrogen on the faces, the levels depend on which of several nearly tied arrangements is lowest. In 33 of our first 94 watered films with several forms, those within 0.1 eV of each other differed by over 0.5 eV in the vacuum's step, and by up to 1.9 eV, or 30% of an ionisation energy. One-shot gaps are wider than self-consistent ones by 10% in TiO2, 32% in CeO2, and within 5% of them in our other compounds that had both."], "members": [{"member": "n = 1", "r²SCAN+rVV10": 7.58, "one-shot HSE06": 8.31}, {"member": "n = 3", "r²SCAN+rVV10": 7.84, "one-shot HSE06": 8.57}], "agreement": {"margin": 0.05, "one-shot HSE06 against r²SCAN+rVV10": {"on_each_member's_sign": {"agree": 2, "disagree": 0}, "on_each_pair's_order": {"agree": 1, "disagree": 0}, "mean_difference": 0.73, "mean_absolute_difference_as_percent_of_the_mean_size": 9.5, "mean_absolute_difference_in_changes_between_members_as_percent_of_their_mean_size": 0.0}}}, {"quantity": "the energy of the change from the bare film, against free HF at 0 K, in eV for each (HF taken up)", "methods_and_checks": ["Single points, in VASP unless another code is named, on r²SCAN+rVV10 structures that the learned potential PET-MAD searched, at 0 K with static nuclei. One-shot HSE06 is HSE06's energy and levels on r²SCAN+rVV10's orbitals, without self-consistency. It hasn't been checked against measurements. A search with twice the effort, from another seed, found a lower form, by over 0.02 J/m², in 3 of 34 films with an ending or moved ions that keep their phase. The largest gain was 0.09 J/m², or 8% of their mean surface energy. The records give the forms so found, but a film with no such start may have missed as much."], "members": [{"member": "n = 1", "r²SCAN+rVV10": -2.838, "r²SCAN": -2.771, "PBEsol": -2.589, "LDA": -2.848, "one-shot HSE06": -2.706}, {"member": "n = 3", "r²SCAN+rVV10": -2.107, "r²SCAN": -2.014, "PBEsol": -1.859, "LDA": -2.158, "one-shot HSE06": -1.859}], "agreement": {"margin": 0.03, "all methods": {"on_each_member's_sign": {"agree": 2, "disagree": 0}, "on_each_pair's_order": {"agree": 1, "disagree": 0}}, "r²SCAN against r²SCAN+rVV10": {"on_each_member's_sign": {"agree": 2, "disagree": 0}, "on_each_pair's_order": {"agree": 1, "disagree": 0}, "mean_difference": 0.08, "mean_absolute_difference_as_percent_of_the_mean_size": 3.2, "mean_absolute_difference_in_changes_between_members_as_percent_of_their_mean_size": 3.6}, "PBEsol against r²SCAN+rVV10": {"on_each_member's_sign": {"agree": 2, "disagree": 0}, "on_each_pair's_order": {"agree": 1, "disagree": 0}, "mean_difference": 0.249, "mean_absolute_difference_as_percent_of_the_mean_size": 10.1, "mean_absolute_difference_in_changes_between_members_as_percent_of_their_mean_size": 0.1}, "LDA against r²SCAN+rVV10": {"on_each_member's_sign": {"agree": 2, "disagree": 0}, "on_each_pair's_order": {"agree": 1, "disagree": 0}, "mean_difference": -0.0305, "mean_absolute_difference_as_percent_of_the_mean_size": 1.2, "mean_absolute_difference_in_changes_between_members_as_percent_of_their_mean_size": 5.6}, "one-shot HSE06 against r²SCAN+rVV10": {"on_each_member's_sign": {"agree": 2, "disagree": 0}, "on_each_pair's_order": {"agree": 1, "disagree": 0}, "mean_difference": 0.19, "mean_absolute_difference_as_percent_of_the_mean_size": 7.7, "mean_absolute_difference_in_changes_between_members_as_percent_of_their_mean_size": 15.9}}}, {"quantity": "the mean surface stress, in N/m", "methods_and_checks": ["Single points, in VASP unless another code is named, on r²SCAN+rVV10 structures that the learned potential PET-MAD searched, at 0 K with static nuclei. One-shot HSE06 is HSE06's energy and levels on r²SCAN+rVV10's orbitals, without self-consistency. It hasn't been checked against measurements. A search with twice the effort, from another seed, found a lower form, by over 0.02 J/m², in 3 of 34 films with an ending or moved ions that keep their phase. The largest gain was 0.09 J/m², or 8% of their mean surface energy. The records give the forms so found, but a film with no such start may have missed as much."], "members": [{"member": "n = 1", "r²SCAN+rVV10": -0.1}, {"member": "n = 3", "r²SCAN+rVV10": -0.02}]}]}